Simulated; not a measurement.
{"title": "The residual resistivity of amorphous Ru36Al24N40", "composition, at.%": {"Ru": 35.7, "Al": 24.3, "N": 40.0}, "series": ["The residual resistivity of amorphous Ru–Al–N with Ru:Al about 3:2", "The residual resistivity of amorphous Ru–Al–N with about 40 at.% N"], "method": "The Kubo–Greenwood formula, summed by our own script on the levels and velocities of plane-wave PAW DFT in VASP 6.6.1, in r²SCAN, PBEsol and LDA, all on structures that PBEsol relaxed at 520 eV on 2×2×2 k-points. Each method has one self-consistent run on each cell, on 8 other inequivalent k-points, at 400 eV, with a Gaussian smearing of 0.1 eV and the PBE PAW datasets N, Al and Ru. The runs have no spin, and no moments were tried. A periodic cell conducts perfectly by itself, so each one's conductivity, as a mean over directions, was summed with an added scattering rate η of 0.1 to 0.5 eV (a Lorentzian's half width), and fitted to 1/(ρ + aη) + cη. The result is the cells' mean ρ, and the extrapolation is our own. The atoms are at rest, so it leaves out phonons, as well as grain boundaries, surfaces, spin–orbit coupling and localisation beyond the cell.", "structures found by": "Three glasses of 140 atoms in a cube were quenched on the learned potential PET-MAD-XS, which has no spin, with every mass set to 40 u. Each random packing was held at 4200 K for 4 ps, cooled to 1260 K at a fixed volume, in 20 ps, and then further at zero pressure. The learned potential PET-MAD relaxed its atoms, and PBEsol then relaxed those and its volume. That is a far faster quench than any real one, and a deposited film may be less dense, differently ordered, partly crystalline or of several phases.", "our tests": "We haven't tested the size of the glass's cell, or the speed of its quench.", "lab check": "This method missed its lab check on glasses. r²SCAN (or PBEsol, for one with moments) was off by a factor of 1.5 on average, where our limit for passing is 1.35, against the measured resistivities of 14 amorphous alloys of transition metals with Si, Al or N. It was too low for 12 of them, and sevenfold too low for the richest in Si. It also put two of Ti with Si in the wrong order, among three pairs that differ only in composition. All were of two elements, only one had N, and none had Cu, Ru, Rh, Ir, B, C, O or two transition metals.", "doubts": ["Some of these results are doubtful; see the notes after them."], "results": {"r²SCAN": {"the residual resistivity, in µΩ·cm": 367, "the same from each cell alone, µΩ·cm": [401, 316, 383], "the same from η of 0.2 to 0.6 eV, µΩ·cm": 360, "states at the Fermi level, per eV and atom": 0.43}, "PBEsol": {"the residual resistivity, in µΩ·cm": 342, "the same from each cell alone, µΩ·cm": [370, 295, 362], "the same from η of 0.2 to 0.6 eV, µΩ·cm": 336, "states at the Fermi level, per eV and atom": 0.47}, "LDA": {"the residual resistivity, in µΩ·cm": 341, "the same from each cell alone, µΩ·cm": [368, 293, 361], "the same from η of 0.2 to 0.6 eV, µΩ·cm": 334, "states at the Fermi level, per eV and atom": 0.47}}, "the methods' range, as % of their mean": 7, "the relaxed cells, in PBEsol": {"density, g/cm³": 6.63, "shortest and typical distance from an atom of the first element to the nearest of the second, Å": {"Al–Al": [2.53, 2.67], "Al–Ru": [2.34, 2.86], "Al–N": [1.77, 1.84], "Ru–Ru": [2.25, 2.55], "Ru–N": [1.83, 1.96], "N–N": [1.35, 2.71]}}, "the first cell": {"vectors, Å": [[11.976, 0.0, 0.0], [0.0, 11.976, 0.0], [0.0, 0.0, 11.976]], "atoms, Å": [["N", 5.22, 10.8, 2.95], ["N", 4.19, 7.29, 3.34], ["N", 7.36, 8.18, 1.22], ["N", 0.16, 3.57, 10.72], ["N", 6.83, 6.47, 4.03], ["N", 6.83, 8.76, 7.85], ["N", 6.59, 4.37, 6.01], ["N", 11.38, 9.88, 10.51], ["N", 10.5, 8.5, 7.4], ["N", 10.48, 0.49, 3.18], ["N", 0.12, 6.92, 0.2], ["N", 5.37, 9.33, 5.21], ["N", 1.53, 9.92, 7.68], ["N", 3.81, 3.68, 6.44], ["N", 4.57, 11.08, 7.61], ["N", 6.63, 11.95, 5.31], ["N", 7.79, 0.79, 1.06], ["N", 4.47, 6.52, 5.9], ["N", 1.73, 1.38, 11.1], ["N", 9.21, 10.09, 0.02], ["N", 5.91, 5.01, 11.37], ["N", 2.57, 5.12, 10.86], ["N", 8.21, 1.82, 10.32], ["N", 3.44, 11.75, 5.36], ["N", 4.01, 8.32, 8.07], ["N", 3.45, 3.08, 9.38], ["N", 3.41, 7.12, 0.76], ["N", 8.04, 5.12, 8.49], ["N", 3.65, 10.35, 10.13], ["N", 6.17, 10.78, 0.18], ["N", 6.1, 3.78, 2.85], ["N", 0.18, 10.91, 1.33], ["N", 2.44, 9.55, 3.4], ["N", 11.69, 9.22, 5.15], ["N", 11.51, 6.51, 9.74], ["N", 10.48, 0.84, 11.54], ["N", 2.3, 5.72, 7.98], ["N", 3.31, 9.87, 0.95], ["N", 0.73, 1.42, 5.01], ["N", 8.94, 9.14, 4.01], ["N", 0.49, 2.19, 1.42], ["N", 2.18, 1.08, 7.54], ["N", 5.56, 1.75, 7.61], ["N", 0.41, 7.17, 3.27], ["N", 5.31, 8.25, 10.92], ["N", 1.02, 4.35, 3.53], ["N", 9.5, 6.09, 2.46], ["N", 10.11, 11.38, 6.02], ["N", 8.26, 10.05, 3.28], ["N", 3.24, 3.18, 0.72], ["N", 3.91, 0.68, 0.53], ["N", 2.02, 0.37, 2.62], ["N", 5.11, 5.63, 8.63], ["N", 3.54, 2.45, 3.98], ["N", 2.0, 8.17, 10.49], ["N", 1.87, 7.52, 5.64], ["Al", 8.55, 7.36, 10.33], ["Al", 7.26, 1.54, 4.43], ["Al", 3.5, 4.98, 9.26], ["Al", 3.54, 8.81, 11.47], ["Al", 11.97, 1.93, 11.65], ["Al", 0.13, 8.16, 10.67], ["Al", 4.67, 11.11, 1.28], ["Al", 2.74, 11.31, 7.05], ["Al", 1.22, 8.59, 4.24], ["Al", 0.14, 0.52, 2.28], ["Al", 2.14, 3.3, 10.78], ["Al", 3.16, 6.34, 4.58], ["Al", 6.53, 10.49, 4.16], ["Al", 3.15, 7.12, 7.02], ["Al", 1.87, 10.61, 1.93], ["Al", 5.18, 9.39, 7.06], ["Al", 3.96, 10.34, 4.22], ["Al", 4.61, 6.15, 2.01], ["Al", 11.83, 3.77, 2.12], ["Al", 2.67, 9.14, 9.03], ["Al", 11.4, 3.22, 9.06], ["Al", 5.07, 5.11, 6.84], ["Al", 2.0, 6.67, 11.63], ["Al", 6.6, 5.28, 9.6], ["Al", 5.43, 7.55, 4.72], ["Al", 0.49, 8.51, 6.79], ["Al", 2.46, 0.93, 4.28], ["Al", 9.74, 0.68, 9.83], ["Al", 3.37, 8.45, 2.17], ["Al", 5.12, 0.33, 6.3], ["Al", 10.93, 10.96, 0.06], ["Al", 3.61, 2.35, 7.7], ["Al", 2.32, 1.56, 1.19], ["Al", 9.1, 2.0, 0.2], ["Ru", 11.28, 6.28, 1.87], ["Ru", 9.31, 9.69, 10.15], ["Ru", 6.62, 7.04, 11.76], ["Ru", 9.78, 9.49, 5.85], ["Ru", 9.87, 5.72, 8.86], ["Ru", 11.92, 3.26, 4.78], ["Ru", 8.62, 0.07, 2.66], ["Ru", 1.28, 0.79, 9.24], ["Ru", 10.19, 11.08, 7.95], ["Ru", 5.04, 2.3, 0.4], ["Ru", 8.37, 7.32, 4.87], ["Ru", 10.98, 4.28, 6.89], ["Ru", 5.8, 7.68, 9.14], ["Ru", 9.33, 3.16, 5.37], ["Ru", 8.71, 3.39, 9.08], ["Ru", 5.12, 3.4, 4.84], ["Ru", 6.67, 4.66, 1.12], ["Ru", 4.14, 4.82, 0.14], ["Ru", 7.72, 10.05, 1.18], ["Ru", 11.26, 5.31, 11.37], ["Ru", 9.84, 1.74, 7.55], ["Ru", 6.86, 0.4, 11.26], ["Ru", 7.46, 4.52, 4.1], ["Ru", 0.22, 10.8, 8.97], ["Ru", 7.33, 2.7, 6.78], ["Ru", 4.24, 3.53, 2.49], ["Ru", 7.71, 10.38, 8.43], ["Ru", 6.72, 9.61, 10.72], ["Ru", 10.07, 5.35, 4.17], ["Ru", 1.6, 4.3, 6.85], ["Ru", 0.58, 5.82, 4.9], ["Ru", 6.89, 3.15, 10.99], ["Ru", 8.43, 5.21, 6.61], ["Ru", 2.55, 3.97, 4.66], ["Ru", 0.39, 6.2, 8.1], ["Ru", 5.26, 11.25, 9.46], ["Ru", 8.65, 7.95, 7.8], ["Ru", 7.67, 6.68, 2.28], ["Ru", 9.26, 4.28, 1.74], ["Ru", 8.32, 0.09, 6.39], ["Ru", 3.3, 0.15, 10.71], ["Ru", 7.35, 2.4, 2.09], ["Ru", 10.68, 7.93, 3.99], ["Ru", 8.84, 4.9, 11.28], ["Ru", 10.74, 1.0, 5.15], ["Ru", 7.2, 1.02, 8.66], ["Ru", 5.02, 1.74, 9.8], ["Ru", 9.75, 2.31, 3.17], ["Ru", 0.45, 1.91, 6.93], ["Ru", 10.43, 6.73, 6.38]]}, "notes_on_the_results": {"doubts": ["Above about 300 µΩ·cm, localisation and the functionals' too small gaps matter, so the true value may be far higher.", "Up to 2 of a cell's light atoms ended within 1.6 Å of another, and so are bonded to each other.", "Its elements have begun to part, on the scale of the whole cell, so the value may depend on the cell's size."]}, "run_times": ["melting and quenching, on the learned potential PET-MAD-XS, 3 runs (140 atoms): 1,704 to 1,712 s each on 4 vCPUs (AMD EPYC).", "relaxations with the learned potential PET-MAD, and not DFT, 3 runs (140 atoms): 26 to 40 s each on 4 vCPUs (Intel Xeon).", "PBEsol relaxation, in VASP, 6 runs (140 atoms): 264 to 2,719 s each on 32 vCPUs (AMD EPYC, Intel Xeon).", "r²SCAN single point with optical matrix elements, in VASP, 3 runs (140 atoms): 804 to 2,363 s each on 32 vCPUs (AMD EPYC, Intel Xeon).", "PBEsol single point with optical matrix elements, in VASP, 3 runs (140 atoms): 646 to 862 s each on 32 vCPUs (AMD EPYC).", "LDA single point with optical matrix elements, in VASP, 3 runs (140 atoms): 536 to 947 s each on 32 vCPUs (AMD EPYC, Intel Xeon)."]}